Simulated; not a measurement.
{"formula": "CsCaF3", "space_group": "Pm-3m", "property": "point defect", "of": {"defect": "interstitial H"}, "method": {"name": "DD-RSH-CAM supercell at one k-point, with the atoms held where r²SCAN left them after a search in PBEsol, and corrected for its size", "program": "VASP 6.6.1, with our DFT code for the band gap and the permittivities, and pydefect 0.10.1 for the correction", "known_error": "Hydrogen's levels were 0.13 eV from measured ones on average in eight semiconductors, though in wide gaps it came out deep where a shallow state is also seen."}, "notes": ["Charges from +1 to −1 were calculated, in a supercell of 50 atoms whose images lie 10.1 Å apart. There, at one mean-value k-point, away from Γ, VASP relaxed nine defect structures with PBEsol, and then, with r²SCAN, the best at each charge that the defect held. A relaxation stops, often at its first step in the second functional, once it is predicted to gain under 4 meV more in the first or 8 meV in the second, and that gain is counted. One that runs out of steps may have up to 50 meV left. The size correction (after Kumagai and Oba) uses a static permittivity of 8.1.", "Only its likeliest places were calculated, so a lower one may have been missed. Only the nearest neighbours are listed, so longer bonds may be left out.", "In our tests on seven alkali halides, DD-RSH-CAM's gap was within 0.45 eV of the measured one in five, and 0.8 and 1.3 eV too wide in the two fluorides. So this gap may be too wide, and levels may lie nearer one edge or both than is given.", "The remaining notes are on the crystal's structure and ground state.", "The gap of a halide in r²SCAN is typically 25 to 35% too narrow, by our tests."], "caution": "Some of these results are doubtful; see the notes after them.", "structure": {"cell": {"a": 4.517}, "sites": [["Cs", "1a", 0, 0, 0], ["Ca", "1b", 0.5, 0.5, 0.5], ["F", "3c", 0, 0.5, 0.5]], "relaxed_in": "r²SCAN", "starting_structure": "a calculated one from the Materials Project"}, "values": {"host_band_gap_eV": 12.9, "stable_charges": [1, -1], "transition_levels": [{"charges": "+1/-1", "above_valence_band_eV": 8.94, "below_conduction_band_eV": 3.96}]}, "ground_state": {"method": "r²SCAN", "program": "our DFT code", "energy_above_hull_meV_per_atom": 0, "magnetic_order": "none"}, "notes_on_the_results": {"notes": ["VASP then ran DD-RSH-CAM on three of the defect's structures and on the perfect cell, with the atoms held. Those are the states that were stable in r²SCAN or might become so, and the hybrid hasn't tested any other charge. The valence-band top is the perfect cell's highest level, moved by r²SCAN's step from its k-point to the true top, and the gap of 12.9 eV is DD-RSH-CAM's by our DFT code. DD-RSH-CAM's share of exact exchange falls from 100% at short range to 44% at long range, which is the inverse of the crystal's electronic permittivity, and is half way between at 0.3 Å.", "As the Fermi level rises through the gap, the defect's charge goes from +1 to −1. (+1/−1) lies 8.94 eV above the valence-band top and 3.96 eV below the conduction-band bottom. It takes more than one electron at once (negative U), and there the charge 0 lies 0.58 eV higher.", "Counting from the valence-band top, the study from r²SCAN's energies, in HSE06's gap of 9.2 eV, has (+1/−1) at 6.11 eV. That puts (+1/−1) 3.13 eV below HSE06's conduction-band bottom.", "At a charge of +1, it has 2 F at 1.13 to 1.17 Å. At a charge of −1, it has 2 Ca at 2.28 Å, 3 F at 2.37 to 2.74 Å and 2 Cs at 2.70 Å, and one F atom has moved 1.2 Å away from it.", "At a charge of +1, DD-RSH-CAM leaves a force of 0.9 eV/Å, net of any in the perfect cell, on an atom, so that state might gain up to some tenths of an eV by relaxing."]}, "run_times": {"this_property": ["Our DFT code, r²SCAN DFPT permittivity and Born charges with their ground state (5 atoms, 5×5×5 k-mesh, further k-points of its own for the field's response): 6 s on 4 vCPUs (AMD EPYC).", "Our DFT code, RPA@r²SCAN dielectric matrix at one q-point with its ground state (5 atoms, 4 k-points, 827 empty bands, 150 eV screening cutoff): 9 s on 4 vCPUs (Intel Xeon).", "Our DFT code, DD-RSH-CAM single point (5 atoms, 54 k-points): 17 s on 16 vCPUs (Intel Xeon).", "Our DFT code, DD-RSH-CAM's screened stand-in single point with band energies (5 atoms, 54 k-points, bands at 1 k-point): 7 s on 16 vCPUs (Intel Xeon).", "Our DFT code, r²SCAN single point (5 atoms, 5×5×5 k-mesh): 4 s on 4 vCPUs (Intel Xeon).", "Our DFT code, HSE06 single point with band energies (5 atoms, 54 k-points, bands at 1 k-point): 6 s on 16 vCPUs (AMD EPYC).", "Our DFT code, r²SCAN single point with band energies (5 atoms, 256 k-points, bands at 4 k-points): 5 s on 4 vCPUs (Intel Xeon).", "Our DFT code, r²SCAN DFPT Γ-point phonons, permittivity and Born charges with their ground state (5 atoms, 5×5×5 k-mesh, further k-points of its own for the field's response): 15 s on 4 vCPUs (AMD EPYC).", "pydefect, finite-size charge corrections, 11 runs: 1 to 3 s each on 4 vCPUs, summing to 19 s.", "Its runs, timed or not, include those on the perfect crystal, and the semilocal search for the defect's structures."]}}